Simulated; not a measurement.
{"formula": "NaAcI4", "space_group": "C2/m", "property": "orbital make-up of the electronic states", "method": {"name": "r²SCAN+rVV10, with Löwdin's projections of the states", "program": "our DFT code", "known_error": "In our tests on 61 crystals, our DFT code and VASP agreed within 0.05 eV on a centre and 1 point on a share nine times in ten, but another choice of orbitals often changes a share by 10 to 60% of itself, and typically moves a centre by 0.1 eV, or by 0.3 for an early metal's d and 0.7 for a metal's p."}, "notes": ["Our DFT code projects the states on free atoms' orbitals, made orthogonal by Löwdin's method, and our own script averages over energy, so counts and shares are approximate.", "A shell's centre is the mean energy of the middle 80% of its filled states, over all its element's atoms, and its marks are the means around their 10% and 90% points. Its count includes its share of the bonds, so a formally empty shell has one too.", "Energies are from the valence-band top, and states are counted down to −12 eV, or −17 for Ac 6d and I 5p. A shell may have gaps between its marks, so its centre is a mean and needn't be a level. Weight in a distant band can pull a mark far out, and the centre too.", "The shares of the highest filled and the lowest empty state are means over any states that are degenerate with them. Those within 0.3 eV can differ, since a flatter band nearby can outweigh that state.", "The rest of the states lies in shells that aren't named, such as most elements' outer s, or in no orbital, as between the atoms. Most metals' empty p shells aren't projected on, so their neighbours' counts and shares take in part of that weight.", "The d shell of Ac is wide enough to take in part of the neighbours' states, so its weight in the filled states can be too high.", "The f shell of Ac is empty in the free atom, so its count is mixed in from other states, and its weight in the filled states depends much on the projection.", "These states are calculated without spin–orbit coupling, which would split I 5p.", "The remaining notes are on the crystal's structure and ground state.", "The gap of a halide in r²SCAN+rVV10 is typically 25 to 35% too narrow, by our tests.", "With spin–orbit coupling a gap in r²SCAN+rVV10 is usually too narrow, so it needn't be nearer the real one than the gap without."], "values": {"filled_shells": {"Ac 6d": {"electrons_per_atom": 1.8, "centre_eV": null, "lower_mark_eV": null, "upper_mark_eV": -1.0}, "Ac 5f": {"electrons_per_atom": 0.5, "centre_eV": -2.09, "lower_mark_eV": -10.6, "upper_mark_eV": -0.4}, "I 5p": {"electrons_per_atom": 5.3, "centre_eV": -1.33, "lower_mark_eV": -2.4, "upper_mark_eV": -0.4}}, "shares_within_0.3_eV_of_the_valence_band_top_percent": {"I 5p": 95, "Ac 6d": 2, "Ac 5f": 2, "the rest": 1}, "shares_within_0.3_eV_of_the_conduction_band_bottom_percent": {"Ac 6d": 82, "I 5p": 8, "Ac 5f": 1, "the rest": 9}, "shares_of_the_highest_filled_state_percent": {"I 5p": 96, "Ac 5f": 3, "the rest": 1}, "shares_of_the_lowest_empty_state_percent": {"Ac 6d": 84, "I 5p": 6, "the rest": 11}}, "structure": {"cell": {"a": 16.024, "b": 4.767, "c": 7.932, "beta": 118.96}, "sites": [["Na", "2a", 0, 0, 0], ["Ac", "2d", 0, 0.5, 0.5], ["I", "4i", 0.1337, 0, 0.4665], ["I", "4i", 0.3753, 0, 0.0383]], "relaxed_in": "r²SCAN+rVV10", "starting_structure": "a calculated one from the Alexandria database"}, "ground_state": {"method": "r²SCAN+rVV10", "program": "our DFT code", "energy_above_hull_meV_per_atom": 89, "magnetic_order": "none"}, "notes_on_the_results": {"notes": ["Part of Ac 6d lies far down, among the s bands, which pull its lower mark down to −11.5 eV, and can pull its centre too, which comes out at −2.97 eV, so neither is given as a value."]}, "run_times": {"this_property": ["Our DFT code, r²SCAN+rVV10 single point with density of states (6 atoms, 144 k-points, 1,152-point k-mesh for the density of states): 47 s on 16 vCPUs (Intel Xeon)."]}}